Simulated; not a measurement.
{"material": "amorphous SiO₂/largely crystalline HfO₂ with an oxide layer of 75% Mg and 25% Zr", "family": "dipole layers between amorphous silica and largely crystalline hafnia", "design": {"dopant": "Zr", "codopant": "Mg", "share": 75}, "added_cations_1e14_per_cm2": {"Mg": 5.44, "Zr": 1.81}, "method": "Learned potentials made this structure. NEP89 quenched the two films, and PET-MAD relaxed them, and then, with every mass set to 25 u, melted the middle of the stack at 5000 K, held it at 3200 K for 4.5 ps, cooled it to 1400 K in 9 ps and then to 100 K, and relaxed it. r²SCAN at 500 eV (PAW, Γ point, dipole correction) then relaxed it for up to 12 steps, towards 0.12 eV/Å. Atoms tagged 0 stayed where the potentials put them, and those tagged 2 moved as one body. The undoped stacks' and crystalline oxides' values were calculated beforehand in the DFT code, with the same PAW files. A threshold shift is the vacuum step of a blank, which is the same stack with a layer of HfO₂, less this stack's.", "check_against_measurements": "This method missed its check: for six elements, differences between mean shifts were 0.32 V off, where 0.25 was allowed and predicting no change gives 0.44. That supports a large change's direction, and not its size. The other quantities are unchecked. No measured shift was compared for Zr.", "limits": "There is no silicon channel, gate metal or fixed charge, and the layer was put at the interface by hand. The potentials have no explicit long-range electrostatics. PET-MAD's energies favour large dipoles more than r²SCAN's do, so it probably exaggerates differences between layers. The slab's free faces can set its gap. The melt's height is fixed by an assumed volume for each oxide, which the added thickness mostly repeats.", "note": "This is one small glass. Its step scatters from glass to glass by 0.6 to 1.2 V, depending on the layer, so only the mean of many is a prediction. A state's shares are as the DFT code divides it among the atoms, and another division would give other shares.", "zero_of_the_shifts": "The blank only adds HfO₂ to HfO₂, which should shift nothing, yet its vacuum step lies 0.26 ± 0.05 V from that of the stack with no layer, for an unknown cause. So the zero of these shifts is unsure by about that much, and those from the blank were mostly more negative than the measured ones. This layer's mean shift is negative from the blank and positive from the stack with no layer, so the calculation doesn't show which way it moves a threshold.", "threshold_shift_of_all_cells_V": {"mean": -0.155, "standard_error": 0.074, "cells": 128, "mean_from_the_stack_with_no_layer": 0.11}, "r2SCAN": {"vacuum_step_hafnia_less_silica_eV": -0.138, "slab_gap_eV": 4.211, "highest_filled_state_shares": {"O": 0.95, "Si": 0.0, "Hf": 0.03, "Mg": 0.02, "Zr": 0.0}, "lowest_empty_state_shares": {"O": 0.67, "Si": 0.21, "Hf": 0.01, "Mg": 0.1, "Zr": 0.0}, "threshold_shift_V": -1.257, "largest_force_left_eV_per_angstrom": 0.079, "dopants": {"Mg": {"effective_coordination_number": 4.13, "oxygen_bond_angstrom": 2.032, "share_of_its_oxygens_on_Si": 0.38, "share_of_its_oxygens_on_Hf": 0.71}, "Zr": {"effective_coordination_number": 5.53, "oxygen_bond_angstrom": 2.078, "share_of_its_oxygens_on_Si": 0.25, "share_of_its_oxygens_on_Hf": 0.75}}, "Si_O_Si_bridges": 41, "oxygens_on_one_Si": 14, "O_O_bonds": 0}, "structure_from_the_learned_potentials": {"cell_angstrom": [10.5, 10.5, 28.0], "elements": "O O Si O Si O O O O O Si Si O O O O O O O Si O O Si O O O O O Si O O O O Si O Si O Si O O Si O O O Si O O O Si O Si Si Si Si Si O O O O O O O O O Si Si Si Si O Si O Si O O O Hf O O O O O O O Hf Hf O O O O O Hf Hf O O O O O O Hf Hf O O Hf O Hf O O Hf Hf O Hf Hf O O Hf O Hf O O Hf O O O O O O Hf O Hf O O Hf O O O Hf O Hf Hf O O Hf Hf O Mg Mg O O O O Zr Mg O Mg Mg O O O Zr O O Mg", "tags": "111011001000011111000100110010101011101010011011010000000011000001111111212212121112222111212211112111111221122112221222212122221122111211222112111111111111111111", "positions_angstrom": [[0.575, 7.789, 12.456], [9.281, 6.036, 11.121], [1.317, 0.694, 9.127], [2.556, 7.418, 8.523], [8.174, 2.326, 12.102], [7.223, 3.162, 18.879], [2.048, 0.667, 7.696], [3.734, 3.728, 5.763], [1.218, 9.642, 9.597], [0.396, 8.59, 7.479], [4.088, 7.032, 8.173], [5.14, 9.681, 6.644], [4.251, 5.845, 7.086], [4.195, 1.015, 12.049], [3.723, 9.214, 10.826], [8.854, 3.727, 11.713], [0.59, 7.273, 9.984], [1.804, 10.15, 12.387], [7.866, 5.01, 7.374], [4.957, 4.532, 6.447], [5.914, 10.472, 7.846], [10.391, 1.462, 9.044], [1.022, 4.642, 8.337], [4.654, 8.32, 7.383], [8.352, 10.396, 8.813], [6.276, 9.066, 10.0], [7.579, 8.41, 7.674], [7.849, 2.363, 8.113], [8.755, 5.01, 15.672], [9.134, 9.117, 5.602], [2.104, 4.034, 14.727], [1.551, 3.405, 7.425], [7.482, 4.4, 9.693], [1.189, 8.236, 8.827], [5.049, 1.64, 14.488], [9.959, 7.492, 11.248], [2.255, 0.286, 16.984], [7.139, 3.821, 8.193], [1.288, 9.232, 14.759], [9.204, 5.132, 5.231], [0.72, 9.246, 13.235], [6.347, 9.361, 5.569], [3.873, 10.435, 5.971], [2.152, 4.853, 9.47], [5.092, 8.258, 10.772], [7.524, 7.031, 5.488], [5.69, 7.796, 12.135], [8.935, 1.842, 13.434], [2.306, 0.413, 6.113], [2.393, 1.192, 10.274], [7.704, 5.474, 5.825], [7.001, 9.549, 8.669], [0.225, 5.644, 5.618], [2.143, 3.384, 5.883], [7.676, 8.526, 6.049], [5.615, 3.677, 7.664], [6.231, 4.824, 5.419], [2.024, 1.841, 5.379], [4.605, 6.971, 9.741], [10.142, 4.325, 9.263], [0.423, 7.21, 5.162], [0.58, 5.734, 7.212], [1.295, 9.807, 5.447], [1.266, 4.502, 5.054], [0.193, 8.676, 5.887], [2.457, 9.601, 15.822], [8.962, 4.643, 10.391], [8.745, 1.399, 9.163], [8.825, 8.564, 11.234], [5.52, 1.216, 12.972], [6.335, 10.351, 13.294], [3.008, 0.102, 11.412], [9.214, 6.911, 21.112], [0.175, 1.558, 15.428], [7.464, 9.663, 22.885], [5.717, 8.374, 22.505], [3.886, 0.368, 19.3], [2.219, 4.391, 20.922], [5.472, 8.624, 16.78], [3.968, 1.981, 22.944], [5.808, 6.11, 17.285], [9.211, 0.148, 17.165], [7.664, 3.895, 16.229], [9.221, 3.132, 22.51], [0.466, 0.547, 21.411], [5.722, 4.382, 20.925], [0.47, 1.981, 22.938], [3.978, 8.286, 18.873], [1.076, 2.824, 12.311], [7.533, 5.646, 19.275], [9.215, 8.375, 22.504], [9.333, 9.297, 18.736], [3.962, 9.665, 22.879], [7.466, 7.223, 22.932], [2.139, 2.749, 18.062], [5.178, 4.414, 14.258], [4.01, 5.364, 19.241], [7.315, 1.391, 15.687], [7.466, 5.792, 21.405], [7.784, 1.596, 17.766], [7.503, 0.367, 19.293], [5.629, 0.628, 17.353], [5.601, 9.557, 18.767], [9.558, 2.574, 18.068], [2.195, 4.516, 18.786], [3.963, 7.225, 22.931], [3.966, 4.42, 22.877], [3.926, 6.991, 17.138], [3.43, 5.252, 14.011], [0.462, 9.666, 22.876], [3.965, 5.794, 21.405], [0.476, 3.082, 14.094], [9.648, 4.488, 14.464], [7.47, 1.979, 22.946], [3.967, 0.547, 21.417], [0.468, 4.422, 22.873], [5.776, 10.236, 15.464], [5.72, 9.633, 20.927], [2.217, 6.913, 21.107], [5.721, 3.129, 22.512], [2.219, 1.661, 21.123], [9.317, 7.936, 17.213], [5.716, 6.907, 21.115], [7.336, 8.472, 18.644], [2.214, 9.637, 20.921], [9.218, 4.386, 20.922], [2.219, 3.133, 22.508], [5.719, 1.658, 21.13], [5.919, 3.195, 15.524], [3.71, 6.778, 15.178], [9.217, 1.661, 21.126], [7.468, 0.544, 21.418], [2.226, 5.87, 17.364], [3.835, 9.852, 15.07], [4.95, 3.322, 17.252], [2.215, 8.377, 22.501], [0.602, 8.236, 18.99], [5.848, 4.649, 18.688], [0.465, 5.796, 21.4], [7.471, 4.419, 22.88], [9.21, 9.636, 20.925], [7.388, 7.637, 16.688], [2.181, 9.475, 18.819], [0.467, 7.226, 22.927], [2.542, 6.433, 10.576], [3.763, 1.642, 17.754], [2.333, 8.394, 16.917], [8.32, 1.493, 10.714], [7.923, 6.323, 15.298], [7.549, 9.203, 15.338], [9.058, 0.409, 14.997], [7.365, 8.824, 12.478], [2.932, 5.331, 12.074], [0.437, 6.82, 17.565], [2.222, 3.692, 11.147], [9.718, 9.779, 13.467], [9.668, 5.277, 17.018], [6.546, 2.336, 12.386], [9.08, 4.354, 18.787], [0.528, 0.277, 19.218], [0.399, 5.331, 19.282], [0.621, 1.491, 17.492]]}, "structure_after_r2SCAN": {"cell_angstrom": [10.5, 10.5, 28.0], "elements": "O O Si O Si O O O O O Si Si O O O O O O O Si O O Si O O O O O Si O O O O Si O Si O Si O O Si O O O Si O O O Si O Si Si Si Si Si O O O O O O O O O Si Si Si Si O Si O Si O O O Hf O O O O O O O Hf Hf O O O O O Hf Hf O O O O O O Hf Hf O O Hf O Hf O O Hf Hf O Hf Hf O O Hf O Hf O O Hf O O O O O O Hf O Hf O O Hf O O O Hf O Hf Hf O O Hf Hf O Mg Mg O O O O Zr Mg O Mg Mg O O O Zr O O Mg", "tags": "111011001000011111000100110010101011101010011011010000000011000001111111212212121112222111212211112111111221122112221222212122221122111211222112111111111111111111", "positions_angstrom": [[0.757, 7.719, 12.267], [9.322, 5.978, 11.136], [1.336, 0.673, 9.133], [2.556, 7.418, 8.523], [8.283, 2.266, 12.066], [7.464, 3.001, 18.628], [2.048, 0.667, 7.696], [3.734, 3.728, 5.763], [1.22, 9.625, 9.619], [0.396, 8.59, 7.479], [4.088, 7.032, 8.173], [5.14, 9.681, 6.644], [4.251, 5.845, 7.086], [4.324, 1.04, 11.913], [3.816, 9.176, 10.778], [8.93, 3.668, 11.662], [0.505, 7.232, 9.875], [1.974, 10.133, 12.332], [7.866, 5.01, 7.374], [4.957, 4.532, 6.447], [5.914, 10.472, 7.846], [10.413, 1.441, 9.038], [1.022, 4.642, 8.337], [4.654, 8.32, 7.383], [8.365, 10.39, 8.76], [6.32, 9.027, 9.991], [7.579, 8.41, 7.674], [7.849, 2.363, 8.113], [9.022, 4.882, 15.411], [9.134, 9.117, 5.602], [2.419, 3.796, 14.547], [1.551, 3.405, 7.425], [7.487, 4.397, 9.692], [1.189, 8.236, 8.827], [5.142, 1.494, 14.408], [9.97, 7.444, 11.206], [2.494, 0.109, 16.757], [7.139, 3.821, 8.193], [1.505, 8.991, 14.61], [9.204, 5.132, 5.231], [0.933, 9.142, 13.107], [6.347, 9.361, 5.569], [3.873, 10.435, 5.971], [2.16, 4.882, 9.444], [5.167, 8.189, 10.76], [7.524, 7.031, 5.488], [5.727, 7.661, 12.115], [9.126, 1.756, 13.324], [2.306, 0.413, 6.113], [2.496, 1.148, 10.195], [7.704, 5.474, 5.825], [7.001, 9.549, 8.669], [0.225, 5.644, 5.618], [2.143, 3.384, 5.883], [7.676, 8.526, 6.049], [5.615, 3.677, 7.664], [6.231, 4.824, 5.419], [2.024, 1.841, 5.379], [4.652, 6.941, 9.707], [10.137, 4.308, 9.221], [0.423, 7.21, 5.162], [0.58, 5.734, 7.212], [1.295, 9.807, 5.447], [1.266, 4.502, 5.054], [0.193, 8.676, 5.887], [2.698, 9.405, 15.627], [8.982, 4.615, 10.371], [8.762, 1.383, 9.132], [8.803, 8.471, 11.311], [5.623, 1.14, 12.883], [6.404, 10.255, 13.107], [3.144, 0.087, 11.327], [9.452, 6.715, 20.884], [0.425, 1.386, 15.233], [7.702, 9.468, 22.657], [5.955, 8.179, 22.277], [4.11, 0.192, 19.071], [2.457, 4.195, 20.694], [5.694, 8.448, 16.576], [4.206, 1.785, 22.716], [6.083, 5.934, 17.058], [9.379, -0.039, 16.928], [7.947, 3.728, 15.869], [9.459, 2.937, 22.282], [0.704, 0.351, 21.183], [5.96, 4.187, 20.697], [0.708, 1.785, 22.71], [4.215, 8.1, 18.697], [1.226, 2.708, 12.104], [7.784, 5.468, 19.047], [9.453, 8.18, 22.276], [9.557, 9.116, 18.504], [4.2, 9.47, 22.651], [7.704, 7.028, 22.704], [2.387, 2.576, 17.837], [5.413, 4.29, 14.043], [4.246, 5.212, 18.983], [7.493, 1.21, 15.48], [7.704, 5.596, 21.177], [7.976, 1.406, 17.557], [7.737, 0.181, 19.078], [5.854, 0.438, 17.166], [5.826, 9.366, 18.56], [9.773, 2.39, 17.823], [2.43, 4.338, 18.562], [4.201, 7.03, 22.703], [4.204, 4.225, 22.649], [4.167, 6.79, 16.998], [3.67, 5.12, 13.862], [0.7, 9.471, 22.648], [4.203, 5.598, 21.177], [0.75, 2.931, 13.922], [10.022, 4.427, 14.258], [7.708, 1.783, 22.718], [4.205, 0.351, 21.189], [0.706, 4.226, 22.645], [5.95, 10.064, 15.272], [5.958, 9.438, 20.699], [2.455, 6.718, 20.879], [5.959, 2.934, 22.284], [2.457, 1.466, 20.895], [9.541, 7.798, 16.94], [5.954, 6.712, 20.887], [7.571, 8.295, 18.393], [2.452, 9.441, 20.693], [9.456, 4.19, 20.694], [2.457, 2.937, 22.28], [5.957, 1.462, 20.902], [6.16, 3.058, 15.289], [3.949, 6.622, 15.038], [9.455, 1.466, 20.898], [7.706, 0.349, 21.19], [2.442, 5.684, 17.138], [4.042, 9.641, 14.818], [5.226, 3.163, 17.037], [2.453, 8.182, 22.273], [0.822, 8.055, 18.752], [6.095, 4.481, 18.478], [0.703, 5.6, 21.172], [7.709, 4.224, 22.652], [9.448, 9.441, 20.697], [7.61, 7.462, 16.435], [2.407, 9.301, 18.606], [0.705, 7.03, 22.699], [2.473, 6.447, 10.619], [4.008, 1.476, 17.519], [2.614, 8.216, 16.74], [8.318, 1.452, 10.668], [8.177, 6.186, 15.016], [7.68, 8.968, 14.943], [9.284, 0.294, 14.823], [7.414, 8.569, 12.702], [3.085, 5.262, 11.964], [0.654, 6.648, 17.327], [2.408, 3.645, 11.035], [9.957, 9.7, 13.316], [9.858, 5.143, 16.806], [6.676, 2.304, 12.442], [9.323, 4.17, 18.563], [0.75, 0.1, 18.97], [0.637, 5.143, 19.049], [0.873, 1.336, 17.284]]}, "run_times": ["melt and quench of 2 cells with the learned potential PET-MAD, 64 runs (162 atoms): 2,016 to 4,498 s each on 4 vCPUs (AMD EPYC, Intel Xeon).", "r²SCAN relaxation, 128 runs (162 atoms): 100 to 1,011 s each on 16 vCPUs (AMD EPYC, Intel Xeon).", "HSE06 single point, 4 runs (162 atoms): 415 to 846 s each on 16 vCPUs (AMD EPYC, Intel Xeon)."]}